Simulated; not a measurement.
{"formula": "Na2BeGeCl6", "space_group": "R3", "property": "orbital make-up of the electronic states", "method": {"name": "r²SCAN+rVV10, with Löwdin's projections of the states", "program": "our DFT code", "known_error": "In our tests on 61 crystals, our DFT code and VASP agreed within 0.05 eV on a centre and 1 point on a share nine times in ten, but another choice of orbitals often changes a share by 10 to 60% of itself, and typically moves a centre by 0.1 eV, or by 0.3 for an early metal's d and 0.7 for a metal's p."}, "notes": ["Our DFT code projects the states on free atoms' orbitals, made orthogonal by Löwdin's method, and our own script averages over energy, so counts and shares are approximate.", "A shell's centre is the mean energy of the middle 80% of its filled states, over all its element's atoms, and its marks are the means around their 10% and 90% points. Its count includes its share of the bonds, so a formally empty shell has one too.", "Energies are from the valence-band top, and states are counted down to −17 eV. A shell may have gaps between its marks, so its centre is a mean and needn't be a level. Weight in a distant band can pull a mark far out, and the centre too.", "The shares of the highest filled and the lowest empty state are means over any states that are degenerate with them. Those within 0.3 eV can differ, since a flatter band nearby can outweigh that state.", "The rest of the states lies in shells that aren't named, such as most elements' outer s, or in no orbital, as between the atoms. Most metals' empty p shells aren't projected on, so their neighbours' counts and shares take in part of that weight.", "The remaining notes are on the crystal's structure and ground state.", "The gap of a halide in r²SCAN+rVV10 is typically 25 to 35% too narrow, by our tests."], "structure": {"cell": {"a": 6.512, "c": 19.868}, "sites": [["Na", "3a", 0, 0, 0], ["Na", "3a", 0, 0, 0.4977], ["Be", "3a", 0, 0, 0.2526], ["Ge", "3a", 0, 0, 0.8054], ["Cl", "9b", 0.0203, 0.3058, 0.2529], ["Cl", "9b", 0.0249, 0.6776, 0.4128]], "relaxed_in": "r²SCAN+rVV10", "starting_structure": "a calculated one from the Alexandria database"}, "values": {"filled_shells": {"Ge 4s": {"electrons_per_atom": 1.8, "centre_eV": -5.13, "lower_mark_eV": -10.3, "upper_mark_eV": 0.0}, "Ge 4p": {"electrons_per_atom": 1.7, "centre_eV": null, "lower_mark_eV": null, "upper_mark_eV": -0.4}, "Cl 3p": {"electrons_per_atom": 5.5, "centre_eV": -2.48, "lower_mark_eV": -4.1, "upper_mark_eV": -1.3}}, "shares_within_0.3_eV_of_the_valence_band_top_percent": {"Cl 3p": 58, "Ge 4s": 27, "Ge 4p": 12, "the rest": 3}, "shares_within_0.3_eV_of_the_conduction_band_bottom_percent": {"Ge 4p": 55, "Cl 3p": 16, "Ge 4s": 1, "the rest": 28}, "shares_of_the_highest_filled_state_percent": {"Cl 3p": 59, "Ge 4s": 28, "Ge 4p": 12, "the rest": 2}, "shares_of_the_lowest_empty_state_percent": {"Ge 4p": 55, "Cl 3p": 13, "the rest": 32}}, "ground_state": {"method": "r²SCAN+rVV10", "program": "our DFT code", "energy_above_hull_meV_per_atom": 44, "magnetic_order": "none"}, "notes_on_the_results": {"notes": ["Part of Ge 4p lies far down, among the s bands, which pull its lower mark down to −14.6 eV, and can pull its centre too, which comes out at −4.39 eV, so neither is given as a value."]}, "run_times": {"this_property": ["Our DFT code, r²SCAN+rVV10 single point with density of states (10 atoms, 5×5×5 k-mesh, 10×10×10 k-mesh for the density of states): 34 s on 16 vCPUs (Intel Xeon)."]}}